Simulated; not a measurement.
{"material": "amorphous SiO₂/largely crystalline HfO₂ with an oxide layer of 75% Be and 25% Tb", "family": "dipole layers between amorphous silica and largely crystalline hafnia", "design": {"dopant": "Be", "codopant": "Tb", "share": 25}, "added_cations_1e14_per_cm2": {"Be": 5.44, "Tb": 1.81}, "method": "Learned potentials made this structure. NEP89 quenched the two films, and PET-MAD relaxed them, and then, with every mass set to 25 u, melted the middle of the stack at 5000 K, held it at 3200 K for 4.5 ps, cooled it to 1400 K in 9 ps and then to 100 K, and relaxed it. r²SCAN in our DFT code at 500 eV (PAW, Γ point, dipole correction) then relaxed it for up to 12 steps, towards 0.12 eV/Å. Atoms tagged 0 stayed where the potentials put them, and those tagged 2 moved as one body. The undoped stacks' and crystalline oxides' values were calculated beforehand in our DFT code, with the same PAW files. A threshold shift is the vacuum step of a blank, which is the same stack with a layer of HfO₂, less this stack's. The learned potential is poor for open 4f shells, so it melted Y in place of Tb, and only the DFT relaxation tells the two apart. There Tb is trivalent, with its 4f electrons held in the core, so their levels are left out of the gap.", "check_against_measurements": "This method missed its check: for six elements, differences between mean shifts were 0.32 V off, where 0.25 was allowed and predicting no change gives 0.44. That supports a large change's direction, and not its size. The other quantities are unchecked. No measured shift was compared for Be. No measured shift was compared for Tb.", "limits": "There is no silicon channel, gate metal or fixed charge, and the layer was put at the interface by hand. The potentials have no explicit long-range electrostatics. PET-MAD's energies favour large dipoles more than r²SCAN's do, so it probably exaggerates differences between layers. The slab's free faces can set its gap. The melt's height is fixed by an assumed volume for each oxide, which the added thickness mostly repeats.", "note": "This is one small glass. Its step scatters from glass to glass by 0.6 to 1.2 V, depending on the layer, so only the mean of many is a prediction. A state's shares are as our DFT code divides it among the atoms, and another division would give other shares.", "caution": "Some of these results are doubtful; see the notes after them.", "zero_of_the_shifts": "The blank only adds HfO₂ to HfO₂, which should shift nothing, yet its vacuum step lies 0.26 ± 0.05 V from that of the stack with no layer, for an unknown cause. So the zero of these shifts is unsure by about that much, and those from the blank were mostly more negative than the measured ones. This layer's mean shift is negative from the blank and positive from the stack with no layer, so the calculation doesn't show which way it moves a threshold.", "threshold_shift_of_all_cells_V": {"mean": -0.131, "standard_error": 0.073, "cells": 128, "mean_from_the_stack_with_no_layer": 0.133}, "r2SCAN": {"vacuum_step_hafnia_less_silica_eV": -0.624, "slab_gap_eV": 4.298, "highest_filled_state_shares": {"O": 0.94, "Si": 0.0, "Hf": 0.04, "Be": 0.0, "Tb": 0.02}, "lowest_empty_state_shares": {"O": 0.39, "Si": 0.0, "Hf": 0.6, "Be": 0.0, "Tb": 0.0}, "threshold_shift_V": -0.794, "largest_force_left_eV_per_angstrom": 0.064, "dopants": {"Be": {"effective_coordination_number": 3.2, "oxygen_bond_angstrom": 1.589, "share_of_its_oxygens_on_Si": 0.5, "share_of_its_oxygens_on_Hf": 0.62}, "Tb": {"effective_coordination_number": 4.4, "oxygen_bond_angstrom": 2.206, "share_of_its_oxygens_on_Si": 0.44, "share_of_its_oxygens_on_Hf": 0.67}}, "Si_O_Si_bridges": 40, "oxygens_on_one_Si": 16, "O_O_bonds": 0}, "structure_from_the_learned_potentials": {"cell_angstrom": [10.5, 10.5, 28.0], "elements": "O O O O O O Si O O O O O Si Si O O Si O O Si O O Si Si O O O Si O Si Si O O O O O Si O O O Si O O Si Si Si O Si Si Si Si Si O O Si Si O O O O O Si O O Si O O O O O O O Hf O Hf Hf O Hf Hf Hf O Hf O O O O O O O Hf Hf O Hf Hf O O O O Hf O O O Hf O O O O Hf O O O O O Hf O O O Hf Hf Hf O Hf O O O Hf Hf O O O O O O O O O O Hf Hf O O O Hf O Be Be Be Be O O Be O O Tb Be O Tb O O O O", "tags": "11011101000011110100001111110101011001101010001011111001111110011000000121112121222212212121211121221121211211122111211112222122112212222121112211111111111111111", "positions_angstrom": [[4.623, 0.82, 13.517], [1.993, 1.035, 12.546], [5.738, 10.232, 6.33], [6.521, 6.854, 13.794], [3.713, 7.45, 13.779], [5.614, 1.353, 9.768], [6.43, 6.566, 7.558], [2.834, 7.638, 11.36], [1.25, 0.537, 7.443], [0.655, 1.933, 5.322], [3.642, 8.702, 6.768], [6.142, 5.999, 9.08], [4.714, 3.412, 15.3], [5.426, 7.468, 9.796], [10.054, 1.289, 9.071], [6.342, 9.419, 12.773], [0.728, 7.141, 7.959], [1.952, 1.796, 9.856], [9.621, 7.134, 5.412], [8.644, 1.46, 8.297], [10.139, 5.967, 7.716], [3.02, 0.403, 5.65], [4.417, 4.107, 11.163], [0.334, 7.189, 15.748], [3.298, 3.059, 14.539], [7.112, 0.641, 14.545], [0.349, 7.964, 12.01], [0.764, 4.672, 12.636], [0.461, 9.756, 5.217], [6.755, 7.868, 12.566], [0.999, 1.764, 8.479], [4.338, 5.431, 12.119], [2.16, 6.698, 7.306], [0.932, 7.381, 9.531], [6.886, 1.441, 12.001], [4.944, 6.432, 6.843], [1.363, 0.512, 5.826], [7.854, 2.366, 9.463], [8.342, 7.692, 12.253], [7.773, 0.113, 8.071], [4.781, 0.016, 9.606], [8.379, 9.39, 5.9], [3.406, 4.237, 9.929], [7.14, 9.61, 6.957], [4.124, 10.233, 6.707], [3.674, 7.267, 7.478], [6.03, 3.696, 10.996], [10.28, 2.947, 6.307], [1.408, 8.184, 10.832], [9.752, 7.165, 12.829], [2.227, 0.553, 11.01], [6.244, 0.501, 13.189], [1.872, 5.788, 12.904], [0.056, 8.493, 7.363], [9.87, 8.713, 5.91], [6.661, 2.229, 10.57], [10.009, 7.464, 14.386], [1.33, 9.79, 10.563], [5.915, 7.289, 11.303], [1.003, 3.782, 11.361], [8.638, 3.956, 18.912], [9.252, 5.818, 6.36], [8.962, 2.128, 6.845], [5.629, 9.137, 9.651], [3.24, 6.579, 12.546], [9.746, 4.379, 5.716], [3.961, 7.389, 9.074], [6.796, 8.162, 7.621], [7.65, 5.815, 6.765], [4.055, 0.388, 8.201], [0.745, 3.134, 7.623], [3.73, 0.022, 10.828], [5.111, 6.596, 21.253], [2.87, 4.212, 17.891], [5.296, 0.258, 17.058], [4.418, 5.505, 17.879], [5.11, 2.712, 22.726], [6.934, 7.938, 18.682], [3.36, 4.008, 22.356], [1.359, 0.127, 16.724], [1.611, 2.712, 22.728], [6.862, 9.259, 22.354], [10.361, 0.229, 20.968], [6.86, 2.758, 20.772], [3.657, 7.348, 17.163], [5.113, 7.964, 22.724], [5.11, 10.404, 22.778], [5.388, 9.254, 18.369], [3.358, 2.757, 20.771], [8.406, 5.281, 17.234], [3.36, 9.258, 22.354], [9.884, 0.943, 17.153], [6.858, 4.008, 22.356], [10.186, 2.662, 18.559], [1.448, 6.028, 15.665], [5.835, 4.275, 18.403], [3.36, 0.23, 20.964], [7.248, 0.737, 17.255], [8.608, 6.594, 21.254], [10.364, 8.008, 20.768], [1.324, 9.519, 18.576], [8.625, 1.403, 19.189], [10.361, 9.256, 22.355], [1.486, 1.765, 19.176], [3.362, 5.481, 20.967], [4.489, 4.97, 15.878], [6.694, 6.66, 17.141], [1.61, 6.594, 21.252], [7.854, 3.126, 16.723], [8.393, 5.32, 15.334], [5.96, 3.416, 14.325], [8.611, 7.963, 22.725], [8.61, 10.405, 22.783], [6.961, 2.678, 18.562], [0.018, 3.967, 17.035], [0.745, 3.748, 14.022], [10.361, 2.756, 20.774], [8.484, 1.626, 15.557], [10.393, 8.02, 18.602], [3.252, 2.267, 18.376], [8.607, 6.749, 19.14], [5.112, 1.345, 21.253], [3.362, 8.007, 20.769], [1.61, 5.154, 22.779], [5.11, 5.154, 22.781], [1.698, 4.06, 15.93], [1.61, 1.344, 21.256], [8.612, 2.713, 22.729], [9.88, 6.742, 17.026], [5.146, 1.562, 19.024], [8.607, 5.154, 22.782], [6.859, 5.48, 20.966], [1.67, 7.042, 19.112], [6.864, 8.009, 20.768], [1.61, 7.962, 22.723], [6.863, 0.232, 20.966], [1.611, 10.403, 22.781], [3.188, 8.515, 18.698], [10.359, 4.008, 22.358], [2.386, 10.453, 14.897], [5.07, 6.865, 19.243], [8.618, 9.21, 18.368], [8.612, 1.345, 21.257], [10.358, 5.48, 20.968], [8.597, 0.242, 18.064], [1.389, 0.614, 13.925], [3.889, 10.312, 14.538], [10.284, 2.536, 13.967], [3.621, 2.85, 11.864], [9.798, 5.512, 12.592], [3.519, 2.084, 13.191], [4.881, 9.598, 15.5], [4.784, 2.301, 16.562], [7.535, 4.659, 13.628], [2.33, 3.348, 10.666], [8.806, 2.835, 13.991], [5.049, 7.35, 15.353], [0.715, 8.652, 16.36], [0.081, 1.142, 14.592], [3.28, 0.124, 17.665], [1.917, 2.123, 16.72]]}, "structure_after_r2SCAN": {"cell_angstrom": [10.5, 10.5, 28.0], "elements": "O O O O O O Si O O O O O Si Si O O Si O O Si O O Si Si O O O Si O Si Si O O O O O Si O O O Si O O Si Si Si O Si Si Si Si Si O O Si Si O O O O O Si O O Si O O O O O O O Hf O Hf Hf O Hf Hf Hf O Hf O O O O O O O Hf Hf O Hf Hf O O O O Hf O O O Hf O O O O Hf O O O O O Hf O O O Hf Hf Hf O Hf O O O Hf Hf O O O O O O O O O O Hf Hf O O O Hf O Be Be Be Be O O Be O O Tb Be O Tb O O O O", "tags": "11011101000011110100001111110101011001101010001011111001111110011000000121112121222212212121211121221121211211122111211112222122112212222121112211111111111111111", "positions_angstrom": [[4.595, 0.78, 13.459], [1.97, 1.016, 12.509], [5.738, 10.232, 6.33], [6.547, 6.819, 13.742], [3.702, 7.387, 13.76], [5.615, 1.352, 9.737], [6.43, 6.566, 7.558], [2.832, 7.621, 11.346], [1.25, 0.537, 7.443], [0.655, 1.933, 5.322], [3.642, 8.702, 6.768], [6.142, 5.999, 9.08], [4.722, 3.341, 15.245], [5.428, 7.469, 9.784], [10.056, 1.285, 9.067], [6.327, 9.388, 12.733], [0.728, 7.141, 7.959], [1.966, 1.775, 9.834], [9.621, 7.134, 5.412], [8.644, 1.46, 8.297], [10.139, 5.967, 7.716], [3.02, 0.403, 5.65], [4.42, 4.082, 11.123], [0.322, 7.077, 15.695], [3.285, 3.009, 14.505], [7.09, 0.589, 14.502], [0.359, 7.957, 12.015], [0.753, 4.628, 12.551], [0.461, 9.756, 5.217], [6.769, 7.846, 12.53], [0.999, 1.764, 8.479], [4.339, 5.416, 12.059], [2.16, 6.698, 7.306], [0.921, 7.362, 9.531], [6.879, 1.392, 11.962], [4.944, 6.432, 6.843], [1.363, 0.512, 5.826], [7.862, 2.366, 9.459], [8.354, 7.692, 12.198], [7.773, 0.113, 8.071], [4.784, 0.012, 9.6], [8.379, 9.39, 5.9], [3.435, 4.192, 9.869], [7.14, 9.61, 6.957], [4.124, 10.233, 6.707], [3.674, 7.267, 7.478], [6.033, 3.671, 10.987], [10.28, 2.947, 6.307], [1.406, 8.166, 10.827], [9.745, 7.127, 12.784], [2.225, 0.53, 10.985], [6.218, 0.468, 13.153], [1.871, 5.727, 12.843], [0.056, 8.493, 7.363], [9.87, 8.713, 5.91], [6.661, 2.209, 10.554], [9.968, 7.375, 14.353], [1.339, 9.766, 10.526], [5.921, 7.271, 11.278], [0.997, 3.776, 11.247], [8.619, 3.85, 18.847], [9.252, 5.818, 6.36], [8.962, 2.128, 6.845], [5.633, 9.136, 9.637], [3.23, 6.54, 12.515], [9.746, 4.379, 5.716], [3.961, 7.389, 9.074], [6.796, 8.162, 7.621], [7.65, 5.815, 6.765], [4.055, 0.388, 8.201], [0.745, 3.134, 7.623], [3.733, 0.011, 10.817], [5.088, 6.492, 21.184], [2.858, 4.113, 17.763], [5.285, 0.178, 16.992], [4.412, 5.414, 17.798], [5.087, 2.608, 22.657], [6.927, 7.843, 18.622], [3.337, 3.904, 22.287], [1.362, 0.018, 16.689], [1.588, 2.609, 22.66], [6.839, 9.155, 22.285], [10.338, 0.125, 20.899], [6.837, 2.654, 20.703], [3.634, 7.258, 17.092], [5.09, 7.86, 22.655], [5.087, 10.3, 22.709], [5.392, 9.152, 18.262], [3.335, 2.653, 20.702], [8.382, 5.174, 17.166], [3.338, 9.155, 22.285], [9.872, 0.829, 17.085], [6.835, 3.904, 22.287], [10.159, 2.546, 18.493], [1.423, 5.909, 15.581], [5.786, 4.166, 18.383], [3.338, 0.126, 20.895], [7.241, 0.637, 17.182], [8.585, 6.49, 21.185], [10.341, 7.905, 20.698], [1.318, 9.409, 18.524], [8.606, 1.295, 19.116], [10.338, 9.152, 22.286], [1.468, 1.664, 19.102], [3.339, 5.377, 20.898], [4.582, 4.9, 15.816], [6.67, 6.558, 17.094], [1.587, 6.49, 21.183], [7.816, 3.042, 16.666], [8.315, 5.227, 15.267], [5.932, 3.297, 14.224], [8.588, 7.859, 22.656], [8.587, 10.301, 22.714], [6.931, 2.582, 18.508], [-0.039, 3.826, 16.924], [0.716, 3.666, 13.904], [10.338, 2.652, 20.705], [8.479, 1.56, 15.499], [10.383, 7.908, 18.534], [3.234, 2.183, 18.309], [8.587, 6.644, 19.068], [5.089, 1.241, 21.184], [3.339, 7.904, 20.7], [1.587, 5.05, 22.71], [5.087, 5.05, 22.712], [1.646, 3.936, 15.856], [1.587, 1.24, 21.187], [8.589, 2.61, 22.66], [9.872, 6.612, 16.963], [5.124, 1.451, 18.954], [8.584, 5.05, 22.713], [6.836, 5.376, 20.897], [1.655, 6.928, 19.038], [6.841, 7.905, 20.699], [1.587, 7.859, 22.654], [6.84, 0.128, 20.897], [1.588, 10.3, 22.712], [3.184, 8.404, 18.636], [10.336, 3.904, 22.289], [2.351, 10.371, 14.833], [5.035, 6.781, 19.171], [8.604, 9.108, 18.294], [8.589, 1.242, 21.188], [10.335, 5.377, 20.899], [8.579, 0.138, 17.982], [1.359, 0.564, 13.879], [3.853, 10.252, 14.463], [10.237, 2.468, 13.863], [3.606, 2.844, 11.834], [9.799, 5.485, 12.51], [3.519, 2.065, 13.157], [4.855, 9.557, 15.417], [4.785, 2.225, 16.5], [7.491, 4.588, 13.516], [2.347, 3.328, 10.62], [8.765, 2.774, 13.924], [5.082, 7.319, 15.327], [0.703, 8.532, 16.319], [0.036, 1.09, 14.494], [3.271, 0.037, 17.608], [1.891, 2.014, 16.654]]}, "notes_on_the_results": {"known_limit": "Where our DFT code holds a lanthanide's 4f shell in the core, it uses pslibrary's PAW files with an added f projector. That projector was set by agreement with VASP, so a repeat in VASP isn't wholly independent. "}, "run_times": ["melt and quench of 2 cells with the learned potential PET-MAD, 64 runs (161 atoms): 2,638 to 6,477 s each on 4 vCPUs (AMD EPYC, Intel Xeon).", "r²SCAN relaxation in our DFT code, 128 runs (161 atoms): 132 to 972 s each on 16 vCPUs (AMD EPYC, Intel Xeon).", "HSE06 single point in our DFT code, 4 runs (161 atoms): 801 to 875 s each on 16 vCPUs (AMD EPYC, Intel Xeon)."]}